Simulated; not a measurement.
{"defect": "a vacancy of O", "place": "4.8 Å into the amorphous Al₂O₃ from interface 1, monolayer WSe₂ under amorphous Al₂O₃", "stack": "amorphous Al₂O₃ on monolayer WSe₂", "series": ["the O vacancy in a stack of amorphous Al₂O₃ on monolayer WSe₂, by its depth at interface 1, monolayer WSe₂ under amorphous Al₂O₃"], "model": "The clean cell has 220 atoms and is 13.2 × 11.4 Å in the plane. It repeats 6 Å of monolayer WSe₂ and 13 Å of amorphous Al₂O₃, with no vacuum. The periodic stack alternates unstrained monolayer WSe₂ with amorphous Al₂O₃, whose outermost O atoms are 11 Å apart, across van der Waals gaps. The oxide's faces have 2.7 H atoms per nm², in six hydroxyl groups and one water molecule that is bound to Al. The oxide was melted and quenched alone, between flat walls, on the learned potential NEP89, and then annealed on the learned potential PET-MAD, while a restraint kept the film from polarising along the normal. This one was chosen from 8 that r²SCAN+rVV10 relaxed, by their energies, gaps, built-in fields and odd coordinations. r²SCAN+rVV10 aged it by keeping whichever of 126 local disturbances lowered it, and relaxed its atoms and its period. It is one model of many possible local structures.", "method": "Plane-wave PAW DFT in our DFT code, with waves that fade out about a cutoff of 510 eV and end at 561, the one k-point (¼, ¼, ¼) and 0.01 eV of Gaussian smearing. The meta-GGA r²SCAN and the screened hybrid HSE06 each relaxed all the atoms, at a fixed lattice. In this stack r²SCAN has rVV10 and HSE06 has D3(BJ), and the others have no dispersion. In the model that corrects for periodic images, the sheet has its bulk crystal's permittivities over one layer's spacing, and a further 0.6 Å of vacuum, with smoothed edges, parts it from the insulator on each side. That width was fitted to the far atoms' potentials in 58 charged states of such stacks with glasses, and in five with h-BN. The learned potential PET-MAD, which knows no charge, relaxed 46 starts near this site and proposed 15 forms. Rough neutral single points, and then the relaxed states' orbitals, suggested which charges could be stable with the Fermi level between about -1.6 and 3.1 eV on HSE06's scale below. No charge past ±4 was tried, nor past ±2 in a cell that differs from the clean one only by an O atom or an added H. r²SCAN relaxed the likeliest forms, and some that were built by rule, with the charge +2, +1 or 0. In each charge that it held, it also relaxed any new form among the lowest two that another learned potential found from those forms and 32 or more distortions. That search had two rounds, whose starts and forms are counted together, repeats included. The second had more and other distortions, and handed up to twice as many forms to r²SCAN. HSE06 relaxed the lowest of them and further starts, with the charge +2, +1 or 0. Each charge's lowest state was then solved again, in every functional, with a free spin and a search for lower electronic states. A charge counts only if it stays at the defect. Its periodic images are removed by this study's own solution of Komsa and Pasquarello's model, with a Gaussian charge and a fitted dipole between layers of calculated permittivity, lined up at the far atoms. As a check, HSE06 relaxed each state again in a cell of twice the area, without that search. A layer's band edges are calculated apart, in the same functional on a k-mesh, and lined up by the potential at its inner atoms. They are the bulk material's, and lack a thin layer's confinement, though a monolayer's are those of the lone sheet. A crystal's have r²SCAN's shift from spin–orbit coupling, which nothing else has, and a glass's lie in the tails of its bands. No energy has vibrations or temperature.", "known_errors": "Against 10 measured levels of dangling bonds at Si and SiC under SiO₂, HSE06 was 0.58 eV off on average (28% of the gap). That failed our check, as it did no better between like cases than predicting no change. On Si its +1/0 levels were on average 0.31 eV too low (28%), and its 0/−1 levels 0.13 eV too high (12%). On SiC those of a C adatom over a second-layer C, which may not be the measured centre, were 2.01 eV too high (62%). Against 46 measured levels of main-group defects in bulk crystals, placed in the middle of such stacks' channels, HSE06 gave a value for 43, and was 0.13 eV off on average (7% of the gap). That missed our marks, but beat predicting no change between like cases. Against 24 measured levels of transition metals placed likewise, HSE06 was 0.18 eV off on average (13% of the gap). That passed our check. Against 9 measured levels in insulators, which are less surely assigned, HSE06 gave a value for 7, and was 0.54 eV off on average (8% of the insulator's calculated gap), mostly too low. That missed our marks, but beat predicting no change between like cases. Against 36 measured valence offsets at insulators, HSE06 was 0.73 eV off on average (36% of their size), mostly too low. That missed our marks, but beat predicting no change between like cases. HSE06's isotropic hyperfine couplings were a median of 22% from 9 measured ones. That missed our marks, but beat predicting no change between like cases. A 4×4 k-mesh moved r²SCAN's formation energies of seven defects by up to 0.03 eV (about 1%) in a stack on Si that is 12 Å wide, and a Si vacancy's by 0.18 eV (about 5%) in one of 11 Å. The search for forms had one round unless the method says two, and it can miss a lower one, above all in a glass. After one round, a harder search put some charge over 0.1 eV lower in r²SCAN in 18 of 70 random defects, by 0.55 eV on average (19% of those formation energies) and up to 1.3. After two, a third round did so in 8 of 50 others, by 0.47 eV on average (23% of those formation energies) and up to 1.0. A state with fewer than two unpaired electrons had our DFT code's light search for lower electronic states, and its standard one lowered none of 180 such states. In 139 defects, VASP's r²SCAN levels on the same structures differed by 0.02 eV on average (0.8% of the first layer's HSE06 gap).", "notes": ["In HSE06's charge +2 the stack has rebonded well beyond the defect, and an atom over 5 Å away has moved by over 1 Å. Its energy and levels include that rearrangement.", "No vacancy was annealed. An ionic glass can close up around an ionised one, so charge +2 may reach lower forms, which would raise its levels. In two bulk cells of amorphous IGZO, anneals gained 0.5 to 0.9 eV, though much of that may have been the glass's own ageing.", "The defect may have further levels in its own layer's wider gap, since a charge whose orbital lies in the bands of monolayer WSe₂ can't be kept on it here.", "At a level outside the gap of monolayer WSe₂, one of the two charges would in time give its carrier to those bands. It stays at the defect here, since this thin cell's gap is wider or its own atoms hold it.", "In the cell of twice the area, the stack rearranged far from the defect in charge +2, so that gives no check."], "conventions": "Edges, levels and orbitals count from each functional's own valence edge of monolayer WSe₂, where that layer comes nearest to the defect. A formation energy has the Fermi level there, and exchanges atoms with O₂ molecules. Atoms keep their numbers in the clean stack. The near atoms' places count from the defect's centre, with z across the layers. Each is at its periodic image nearest that, so a bond may cross the cell's edge. An IAO charge is an atom's charge in our DFT code's intrinsic atomic orbitals. A distortion leaves out any shift of the whole sheet against the film.", "the_site_in_the_clean_stack_in_HSE06": {"atoms": [{"atom": "O204", "bonds_angstrom": ["Al 1.798", "Al 1.803", "Al 1.879"], "bond_angles_degrees": [111.4, 116.7, 121.3], "iao_charge": -0.89}], "distances_between_its_neighbours_angstrom": [2.97, 3.13, 3.2]}, "band_edges_eV": {"HSE06": {"monolayer WSe₂": {"valence": 0.0, "conduction": 1.75}, "amorphous Al₂O₃": {"valence": -2.33, "conduction": 3.11}}, "HISS": {"monolayer WSe₂": {"valence": 0.0}, "amorphous Al₂O₃": {"valence": -2.92, "conduction": 3.59}}, "TASK": {"monolayer WSe₂": {"valence": 0.0, "conduction": 1.49}, "amorphous Al₂O₃": {"valence": -1.8, "conduction": 4.31}}, "r²SCAN": {"monolayer WSe₂": {"valence": 0.0}, "amorphous Al₂O₃": {"valence": -1.67, "conduction": 2.63}}}, "lowest held charges as the Fermi level rises through the gap of monolayer WSe₂": {"HSE06": ["+2", "0"], "HISS": ["+2", "0"], "TASK": ["+2", "0"], "r²SCAN": ["+2", "0"]}, "charge_transition_levels": [{"charges": "+2/+1", "against monolayer WSe₂": {"over the conduction edge": ["HSE06", "HISS", "TASK", "r²SCAN"]}, "in_HSE06": {"both_charges_can_be_the_lowest": false, "note": "The two charges differ in their bonds, so the distortion and any relaxation energy include that rebonding, which may have a barrier.", "from the edges of monolayer WSe₂, eV": {"under_conduction": -0.07}, "from the edges of amorphous Al₂O₃, eV": {"over_valence": 4.15, "under_conduction": 1.29}}}, {"charges": "+2/0", "eV": {"HSE06": 1.15, "HISS": 1.32, "TASK": 0.94, "r²SCAN": 0.88}, "against monolayer WSe₂": {"in the gap": ["HSE06", "HISS", "TASK", "r²SCAN"]}, "in_HSE06": {"both_charges_can_be_the_lowest": true, "note": "The two charges differ in their bonds, so the distortion and any relaxation energy include that rebonding, which may have a barrier.", "from the edges of monolayer WSe₂, eV": {"over_valence": 1.15, "under_conduction": 0.6}, "from the edges of amorphous Al₂O₃, eV": {"over_valence": 3.48, "under_conduction": 1.96}}}, {"charges": "+1/0", "eV": {"HSE06": 0.48, "HISS": 0.66, "TASK": 0.3, "r²SCAN": 0.34}, "against monolayer WSe₂": {"in the gap": ["HSE06", "HISS", "TASK", "r²SCAN"]}, "in_HSE06": {"both_charges_can_be_the_lowest": false, "mass_weighted_distortion_angstrom_root_u": 8.0, "note": "The two charges differ in their bonds, so the distortion and any relaxation energy include that rebonding, which may have a barrier.", "from the edges of monolayer WSe₂, eV": {"over_valence": 0.48, "under_conduction": 1.27}, "from the edges of amorphous Al₂O₃, eV": {"over_valence": 2.81, "under_conduction": 2.63}, "eV in a cell of twice the area": 0.45}}], "charge_states": [{"charge": "+2", "formation_energy_eV": {"HSE06": 4.51, "HISS": 4.41, "r²SCAN": 5.26}, "in_HSE06": {"net_spin_moment_mu_B": 0, "atoms": [{"atom": "Al83", "bonds_angstrom": {"O175": 1.757, "O198": 1.802, "O210": 1.823, "O194": 1.877}, "bond_angles_degrees": [82.9, 92.3, 96.3, 102.4, 128.5, 161.9], "iao_charge": 1.4}, {"atom": "Al59", "bonds_angstrom": {"O197": 1.776, "O143": 1.808, "O130": 1.809, "O152": 1.872, "O200": 2.045}, "iao_charge_in_the_clean_stack": 1.32}, {"atom": "Al93", "bonds_angstrom": {"O140": 1.798, "O117": 1.819, "O209": 1.857, "O124": 1.858}, "bond_angles_degrees": [82.6, 93.1, 103.7, 110.1, 119.1, 149.2], "iao_charge": 1.36, "iao_charge_in_the_clean_stack": 1.3}, {"atom": "Al49", "bonds_angstrom": {"O207": 1.764, "O188": 1.789, "O192": 1.791, "O142": 1.809}, "bond_angles_degrees": [95.2, 99.7, 100.5, 106.2, 119.4, 137.9], "iao_charge": 1.37}, {"atom": "O164", "bonds_angstrom": {"Al105": 1.759, "Al107": 1.772, "Al110": 1.811}, "bond_angles_degrees": [101.0, 101.2, 156.7], "iao_charge": -0.91, "iao_charge_in_the_clean_stack": -0.87}, {"atom": "Al63", "bonds_angstrom": {"O156": 1.716, "O182": 1.734, "O157": 1.849, "O152": 1.85}, "bond_angles_degrees": [96.2, 101.0, 105.7, 106.2, 118.0, 126.2], "iao_charge": 1.35}, {"atom": "O176", "bonds_angstrom": {"Al74": 1.741, "Al98": 1.839, "Al73": 1.884}, "bond_angles_degrees": [94.2, 95.0, 95.9], "iao_charge": -0.92, "iao_charge_in_the_clean_stack": -0.89}, {"atom": "Al74", "bonds_angstrom": {"O197": 1.739, "O176": 1.741, "O167": 1.804, "O193": 1.856}, "bond_angles_degrees": [88.2, 89.8, 106.7, 112.8, 125.6, 126.1], "iao_charge_in_the_clean_stack": 1.32}], "distances_across_the_defect_angstrom": {"Al83–Al59": 4.31, "Al83–Al93": 4.52, "Al59–Al93": 4.53}, "new_bonds_angstrom": {"Se30–Al106": 2.46, "Al59–O200": 2.05, "Al74–O193": 1.86, "Al83–O194": 1.88, "Al87–O205": 2.27, "Al98–O114": 1.91, "Al105–O191": 2.02}, "broken_bonds_angstrom": {"Al49–O164": 2.77, "Al63–O176": 2.48, "Al74–O152": 2.88, "Al74–O200": 3.16, "Al104–O138": 2.84, "Al105–O194": 2.52, "Al106–O191": 3.17}, "largest_move_of_a_host_atom_angstrom": {"within 5 Å": 1.09, "beyond": 1.05}, "included_correction_for_periodic_images_eV": 0.36, "near_atoms_angstrom": {"Al93": [1.23, -2.02, 0.23], "O140": [1.66, -1.06, 1.68], "O175": [2.22, 1.27, 0.81], "O152": [-2.39, 1.13, -0.56], "O209": [2.37, -1.06, -0.88], "Al59": [-2.42, 0.49, 1.19], "Al83": [1.22, 2.49, 0.06], "O117": [-0.05, -2.64, -0.91], "O130": [-0.22, 2.45], "Al87": [0.22, -0.99, 2.86], "O143": [-1.67, 2.1, 1.52], "O205": [-0.72, -2.61, 1.57], "O156": [-1.4, -0.86, -2.67], "O210": [2.12, 1.98, -1.44], "Al63": [-2.17, 0.64, -2.34], "O198": [-0.14, 3.31, -0.8], "O197": [-3.13, -1.09, 0.8], "O182": [-1.16, 1.87, -3.03], "Al110": [-1.21, -3.7, 0.02], "O124": [1.92, -3.42, 1.24], "O194": [1.53, 3.99, 1.14], "Al74": [-4.36, -0.97, -0.42], "Al107": [0.33, -3.94, 2.31], "O176": [-4.08, -0.93, -2.14], "O200": [-4.18, 0.8, 2.19], "O192": [-1.76, 4.51, 0.76], "O157": [-3.75, 1.24, -3.07], "O164": [-0.27, -4.93, 0.96], "Al105": [-0.34, 5.12, -0.12], "O167": [-5.56, 0.37, -0.59], "O207": [-2.42, -4.42, 2.85], "O188": [-2.38, 4.2, 3.31], "Al73": [-5.29, 0.48, -2.47], "O193": [-5.29, -2.55, -0.67], "Al98": [-5.29, -2.25, -2.56], "Al49": [-2.59, 5.45, 2.04], "O142": [-4.21, 5.66, 1.27]}}, "higher_forms_without_the_electronic_search": {"r²SCAN": [{"eV_higher": 0.27, "net_spin_moment_mu_B": 0, "new_bonds_angstrom": {"Se30–Al106": 2.48, "Al59–O200": 2.05, "Al68–O122": 2.26, "Al74–O193": 1.86, "Al87–O205": 2.09, "Al88–O153": 1.94, "Al98–O114": 1.94}, "broken_bonds_angstrom": {"Al49–O164": 2.53, "Al63–O176": 2.49, "Al74–O152": 2.95, "Al74–O200": 3.16, "Al87–O166": 2.48, "Al88–O135": 2.46, "Al106–O191": 2.86}}, {"eV_higher": 0.64, "net_spin_moment_mu_B": 0, "new_bonds_angstrom": {"Se30–Al106": 2.6, "Al51–O175": 1.97, "Al59–O200": 1.93, "Al68–O122": 2.14, "Al83–O194": 1.91, "Al87–O205": 2.01, "Al96–O198": 2.03, "Al105–O191": 2.01, "Al106–O156": 2.07}, "broken_bonds_angstrom": {"Al49–O164": 2.94, "Al56–O140": 2.83, "Al63–O152": 3.24, "Al74–O200": 2.98, "Al83–O210": 3.27, "Al87–O166": 2.6, "Al93–O205": 2.62, "Al102–O178": 2.42, "Al105–O198": 2.49, "Al106–O191": 3.09}}]}}, {"charge": "+1", "formation_energy_eV": {"HSE06": 6.32, "HISS": 6.4, "r²SCAN": 6.67}, "in_HSE06": {"net_spin_moment_mu_B": 1, "atoms": [{"atom": "Al83", "bonds_angstrom": {"O175": 1.692, "O198": 1.786}, "bond_angles_degrees": [97.9, 99.7, 128.5], "iao_charge": 1.12}, {"atom": "Al59", "bonds_angstrom": {"O130": 1.755, "O197": 1.773, "O143": 1.779, "O152": 1.95}, "bond_angles_degrees": [81.8, 85.1, 91.6, 93.5, 137.6, 168.4], "iao_charge": 1.17, "iao_charge_in_the_clean_stack": 1.32}, {"atom": "Al93", "bonds_angstrom": {"O117": 1.855, "O140": 1.863, "O124": 1.88, "O209": 1.972, "O205": 2.03}, "iao_charge_in_the_clean_stack": 1.3}, {"atom": "Al104", "bonds_angstrom": {"O210": 1.807, "O201": 1.827, "O183": 1.847}, "bond_angles_degrees": [83.0, 98.8, 99.4, 101.9, 113.9, 150.4], "iao_charge": 1.36}, {"atom": "O138", "bonds_angstrom": {"Al75": 1.797, "Al102": 1.859, "Al95": 1.931}, "bond_angles_degrees": [99.8, 120.3, 123.9], "iao_charge": -0.89, "iao_charge_in_the_clean_stack": -0.87}, {"atom": "Al106", "bonds_angstrom": {"O147": 1.705, "O184": 1.752, "O116": 1.797, "Se30": 2.523}, "bond_angles_degrees": [87.3, 102.5, 102.6, 106.2, 120.8, 133.6], "iao_charge": 1.23, "iao_charge_in_the_clean_stack": 1.32}, {"atom": "O191", "bonds_angstrom": {"Al78": 1.787, "Al110": 1.826, "Al109": 1.878}, "bond_angles_degrees": [91.5, 109.7, 155.7], "iao_charge": -0.91, "iao_charge_in_the_clean_stack": -0.87}], "distances_across_the_defect_angstrom": {"Al83–Al59": 3.06, "Al59–Al93": 3.64, "Al83–Al93": 3.78}, "new_bonds_angstrom": {"Se30–Al106": 2.52}, "broken_bonds_angstrom": {"Al104–O138": 2.46, "Al106–O191": 2.75}, "largest_move_of_a_host_atom_angstrom": {"within 5 Å": 0.44, "beyond": 0.84}, "hirshfeld_spins": {"Al83": 0.33, "Al59": 0.26, "Al93": 0.06, "O175": 0.05}, "hyperfine_couplings_MHz": [{"atom": "Al83", "isotope": "Al-27", "isotropic": 382.8, "principal_values": [357.5, 358.2, 432.7]}, {"atom": "Al59", "isotope": "Al-27", "isotropic": 195.1, "principal_values": [177.8, 178.4, 229.1]}, {"atom": "O175", "isotope": "O-17", "isotropic": -21.0, "principal_values": [-38.7, -12.3, -12.1]}, {"atom": "O143", "isotope": "O-17", "isotropic": -25.0, "principal_values": [-35.7, -19.7, -19.6]}], "localised_orbitals": [{"eV": -0.84, "spin": "up", "filling": 1.0, "share_on_the_near_atoms": 0.81, "largest_shares": {"Al83": 0.28, "Al59": 0.21, "O175": 0.07}}, {"eV": 1.73, "spin": "down", "filling": 0.0, "share_on_the_near_atoms": 0.9, "largest_shares": {"Al83": 0.3, "Al59": 0.23, "Al93": 0.07, "O175": 0.05}}], "included_correction_for_periodic_images_eV": 0.1, "near_atoms_angstrom": {"Al59": [-1.6, 0.39, 0.95], "Al83": [0.92, 1.72, -0.18], "Al93": [1.05, -2.02, 0.32], "O140": [1.74, -1.0, 1.72], "O130": [-0.99, -0.11, 2.52], "O175": [1.98, 1.66, 1.13], "O209": [2.4, -1.21, -0.87], "O152": [-2.55, 1.12, -0.58], "O117": [-0.04, -2.7, -1.01], "O205": [-0.59, -2.55, 1.4], "O143": [-1.57, 2.1, 1.43], "O210": [2.14, 1.52, -1.51], "O197": [-2.78, -0.93, 0.87], "Al87": [0.45, -0.9, 3.04], "O198": [0.02, 3.13, -0.81], "O156": [-1.45, -0.99, -2.84], "Al63": [-2.3, 0.46, -2.44], "Al104": [3.41, 0.28, -1.15], "Al110": [-1.26, -3.73, -0.1], "O124": [1.85, -3.44, 1.26], "O183": [4.78, -0.64], "O201": [4.29, 0.28, -2.75], "O184": [-1.0, -3.75, -3.53], "O191": [-1.74, -4.87, -1.44], "O138": [5.38, -1.13, -0.78], "Al109": [-0.27, -5.16, -2.57], "Al102": [5.95, 0.3, 0.27], "Al75": [5.35, -1.11, -2.57], "O147": [-4.12, -3.22, -3.2], "Al106": [-2.72, -3.95, -3.84], "Al78": [-2.64, 5.21, -2.18], "Al95": [6.24, -2.58, 0.16], "O116": [-3.52, -5.53, -3.56], "Se30": [-2.86, -3.69, -6.34]}}, "change of HSE06's formation energy in a cell of twice the area, eV": 0.05, "higher_forms_without_the_electronic_search": {"r²SCAN": [{"eV_higher": 0.04, "net_spin_moment_mu_B": 1}]}}, {"charge": "0", "formation_energy_eV": {"HSE06": 6.81, "HISS": 7.06, "r²SCAN": 7.01}, "in_HSE06": {"net_spin_moment_mu_B": 0, "atoms": [{"atom": "Al83", "bonds_angstrom": {"O175": 1.834, "O210": 1.858, "O198": 1.859, "Al59": 2.697}, "bond_angles_degrees": [90.0, 97.0, 97.2, 106.5, 112.2, 148.9], "iao_charge": 0.88}, {"atom": "Al59", "bonds_angstrom": {"O130": 1.787, "O197": 1.818, "O143": 1.832, "O152": 2.039, "Al83": 2.697}, "iao_charge": 1.0, "iao_charge_in_the_clean_stack": 1.32}, {"atom": "Al93", "bonds_angstrom": {"O117": 1.871, "O140": 1.894, "O124": 1.91, "O209": 1.921, "O205": 2.096}, "iao_charge": 1.24, "iao_charge_in_the_clean_stack": 1.3}, {"atom": "Al51", "bonds_angstrom": {"O141": 1.765, "O194": 1.783, "O132": 1.821, "O175": 1.834}, "bond_angles_degrees": [95.3, 98.5, 102.2, 110.7, 117.5, 132.6], "iao_charge": 1.36, "iao_charge_in_the_clean_stack": 1.37}, {"atom": "O172", "bonds_angstrom": {"Al90": 1.704, "Al86": 1.744}, "bond_angles_degrees": [116.3], "iao_charge": -0.93, "iao_charge_in_the_clean_stack": -0.89}], "distances_across_the_defect_angstrom": {"Al83–Al59": 2.7, "Al83–Al93": 3.37, "Al59–Al93": 3.4}, "broken_bonds_angstrom": {"Al51–O172": 2.65}, "largest_move_of_a_host_atom_angstrom": {"within 5 Å": 0.81, "beyond": 0.64}, "localised_orbitals": [{"eV": -0.58, "spin": "both", "filling": 1.0, "share_on_the_near_atoms": 0.37, "largest_shares": {"Al83": 0.14, "Al59": 0.1, "W32": 0.03, "W42": 0.03}}, {"eV": -0.53, "spin": "both", "filling": 1.0, "share_on_the_near_atoms": 0.56, "largest_shares": {"Al83": 0.21, "Al59": 0.15, "Al93": 0.04}}], "included_correction_for_periodic_images_eV": 0.0, "near_atoms_angstrom": {"Al83": [0.79, 1.36, -0.19], "Al59": [-1.46, 0.32, 0.87], "Al93": [0.99, -1.97, 0.3], "O140": [1.72, -0.97, 1.74], "O130": [-1.03, -0.14, 2.54], "O210": [2.15, 1.25, -1.45], "O152": [-2.62, 1.09, -0.62], "O175": [2.02, 1.79, 1.1], "O209": [2.43, -1.38, -0.83], "O117": [-0.07, -2.77, -1.01], "O143": [-1.68, 2.05, 1.44], "O205": [-0.68, -2.61, 1.39], "O197": [-2.77, -0.94, 0.87], "O198": [0.05, 2.96, -0.78], "Al87": [0.42, -0.89, 3.06], "Al63": [-2.34, 0.3, -2.43], "O156": [-1.55, -1.21, -2.86], "O124": [1.77, -3.42, 1.26], "Al51": [2.66, 3.48, 0.75], "O194": [1.21, 4.33], "O132": [2.75, 4.0, -0.99], "Al86": [3.56, -3.9, 0.41], "O141": [4.29, 3.28, 1.42], "O172": [3.58, -5.49, 1.12], "Al90": [3.88, -5.56, 2.8]}}, "change of HSE06's formation energy in a cell of twice the area, eV": 0.02}], "to_add_to_HSE06's_formation_energies_eV": {"with O from amorphous Al₂O₃ that is in equilibrium with the element Al": -5.04}, "agreement_of_the_functionals": {"formation_energies_of_one_sign": "3 of 3"}, "run_times": ["r²SCAN relaxation in our DFT code (220 atoms): 133 s on 16 vCPUs (AMD EPYC).", "search of the defect's forms with the learned potential PET-MAD, 2 runs (219 atoms): 260 to 350 s each on 16 vCPUs (AMD EPYC, Intel Xeon).", "r²SCAN single point with a search for lower states in our DFT code (220 atoms): 331 s on 16 vCPUs (AMD EPYC).", "r²SCAN rough single points on the proposed forms in our DFT code, 4 runs (219 atoms): 108 to 141 s each on 16 vCPUs (AMD EPYC 9755, Intel Xeon 6975P-C).", "r²SCAN relaxation in our DFT code, 14 runs (219 to 220 atoms): 15 to 29 s each on one H100.", "relaxations with a learned potential, and not DFT, 6 runs (219 atoms): 9 to 15 s each on one shared H100.", "r²SCAN single point with a search for lower states in our DFT code, 3 runs (219 atoms): 18 to 19 s each on one H100.", "HSE06 relaxation in our DFT code, 2 runs (220 to 440 atoms): 34 to 50 s each on one H200.", "HSE06 single point with a search for lower states in our DFT code (220 atoms): 45 s on one H200.", "HSE06 relaxation in our DFT code, 6 runs (219 to 439 atoms): 20 to 129 s each on one H100.", "HSE06 single point with a search for lower states in our DFT code, 4 runs (219 atoms): 40 to 165 s each on one H100.", "HISS single point with a search for lower states in our DFT code, 4 runs (219 to 220 atoms): 63 to 85 s each on one H100.", "TASK single point with a search for lower states in our DFT code, 3 runs (219 atoms): 18 to 20 s each on one H100.", "TASK single point with a search for lower states in our DFT code (220 atoms): 304 s on 16 vCPUs (AMD EPYC)."]}